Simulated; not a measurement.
{"formula": "ZrIr", "space_group": "Pm-3m", "property": "surface energy and work function", "of": {"face": "(1 1 1)", "termination": "half a plane of Ir, with Zr at 0.95 Å beneath it as cut"}, "method": {"name": "r²SCAN on a slab", "program": "dft", "known_error": "In our r²SCAN tests, work functions were 0.2 eV too low on average and up to 0.7 (37 faces of 16 crystals), and five elements' mean surface energies within 21% of measurement; compounds' are untested."}, "notes": ["The surface stress is rough: in our test on one face of a metal, it went from 0.8 to 1.9 N/m with the mesh and the thickness.", "The cut leaves half of one plane on each side, and a face that ends in a whole plane can have very different values.", "The cut breaks 31.9 Zr–Ir (2.85 Å), 16.0 Ir–Ir (3.29 Å) and 16.0 Zr–Zr (3.29 Å) bonds per nm², for the two new faces together.", "The slab is bare and stoichiometric. A learned potential (PET-OMat) chose its cut and starting positions, from which r²SCAN relaxed it, with its middle held. A reconstruction may have been missed, and no other thickness was tried.", "The values leave out spin–orbit coupling.", "The remaining notes are on the crystal's structure and ground state.", "A real form can lie above another if it is made at high pressure or temperature. DFT can also misrank two forms, as r²SCAN puts rutile above anatase, and hcp Co above bcc."], "caution": "Some of these results are doubtful; see the notes after them.", "values": {"surface_energy_J_per_m2": 1.69, "work_function_eV": 3.76, "tensile_surface_stress_averaged_over_directions_N_per_m": 2.5, "outer_atoms_move_out_from_slab_middle_A": {"Ir": -0.39}}, "structure": {"cell": {"a": 3.293}, "sites": [["Zr", "1a", 0, 0, 0], ["Ir", "1b", 0.5, 0.5, 0.5]], "relaxed_in": "r²SCAN", "starting_structure": "a calculated one from the Materials Project", "slab": {"atoms": 32, "thickness_A": 15.2, "surface_cell": {"a": 4.66, "b": 8.07, "gamma": 90.0}}}, "ground_state": {"method": "r²SCAN", "program": "dft", "energy_above_hull_meV_per_atom": 129, "magnetic_order": "none"}, "notes_on_the_results": {"notes": ["Relaxed in a learned potential, the crystal itself gains a little by distorting, which may have lowered this surface energy by up to 0.09 J/m².", "Another cut of this face gives 1.55 J/m².", "The remaining notes are on the crystal's structure and ground state.", "The crystal lies 129 meV per atom above another structure of this formula, one from the Materials Project in space group Cmcm."]}, "run_times": {"this_property": ["The learned potential PET-OMat, first guess at the structure, which DFT may not use (2 atoms): 12 s on 4 vCPUs (AMD EPYC).", "The learned potential PET-OMat, screening and relaxations of candidate slabs, 3 runs (at most 112 atoms): from 27 s (1 face) to 69 s (7 faces) on 16 vCPUs (AMD EPYC), summing to 2.0 min.", "r²SCAN relaxation in a fixed cell, 4 runs (cell with vacuum): from 17 s (20 atoms, 64 k-points, 5 steps) to 58 s (32 atoms, 40 k-points, 7 steps) on 16 vCPUs (AMD EPYC), summing to 2.5 min.", "r²SCAN single point, 4 runs (cell with vacuum): from 17 s (14 atoms, 204 k-points) to 59 s (32 atoms, 84 k-points) on 16 vCPUs (AMD EPYC), summing to 2.4 min.", "r²SCAN single point, 3 runs: from 15 s (4 atoms, 2,880 k-points) to 49 s (4 atoms, 2,940 k-points) on 4 vCPUs (AMD EPYC), summing to 90 s.", "Together these used 1.9 vCPU-hours.", "These runs were for 4 cuts of its faces together."]}}